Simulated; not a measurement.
{"formula": "Ag2MnSbS4", "space_group": "Pmn2_1", "property": "band gap", "method": {"name": "HSE06, without phonons or spin–orbit coupling", "program": "dft", "known_error": "In our tests HSE06 left no gap in two magnets that are measured to have one of about 1 eV or more."}, "notes": ["The calculation keeps the crystal's symmetry, so it could miss a gap that needs orbitals or charges to order, or atoms to pair.", "The remaining notes are on the crystal's structure and ground state.", "r²SCAN can give a metal moments that are too large, or that the real one lacks, and can choose the wrong order."], "caution": "The crystal's structure or ground state is in some doubt; see the notes after the results.", "structure": {"cell": {"a": 8.427, "b": 6.883, "c": 6.562}, "sites": [["Ag", "4b", 0.248, 0.1822, 0], ["Mn", "2a", 0, 0.3381, 0.4958], ["Sb", "2a", 0, 0.6991, 0.0091], ["S", "2a", 0, 0.3619, 0.1301], ["S", "2a", 0, 0.6568, 0.636], ["S", "4b", 0.2224, 0.1718, 0.614]], "relaxed_in": "r²SCAN", "starting_structure": "a calculated one from the Alexandria database"}, "values": {"band_gap_eV": 0.0}, "ground_state": {"method": "r²SCAN", "program": "dft", "energy_above_hull_meV_per_atom": 83, "band_gap_eV": 0.0, "band_gap_with_spin_orbit_eV": 0.0, "magnetic_order": "ferromagnetic"}, "notes_on_the_results": {"notes": ["The bands touch, cross or nearly do, so any gap is under 0.05 eV.", "The band edges aren't followed once the gap has closed, so how far the bands overlap or have crossed is unknown.", "It isn't counted as a half-metal in HSE06: the minority spin has a gap of 2.07 eV, but the Fermi level lies at or beyond its lower edge.", "The remaining notes are on the crystal's structure and ground state.", "The ground state's bands, in r²SCAN, touch or overlap only slightly, and that functional can close a real gap."]}, "run_times": {"this_property": ["HSE06 single point with band energies (16 atoms, 54 k-points, bands at 12 k-points, spin-polarised): 2.2 min on 16 vCPUs (AMD EPYC).", "HSE06 single point with band energies (16 atoms, 54 k-points, bands at 12 k-points, spin-polarised): 72 s on 32 vCPUs (AMD EPYC).", "PBEsol+U single point, 2 runs (16 atoms, 8 k-points, spin-polarised): 12 to 14 s each on 4 vCPUs (AMD EPYC).", "PBEsol+U search for the lowest filling of the orbitals (16 atoms, 8 k-points, spin-polarised, light settings): 34 s on 4 vCPUs (AMD EPYC).", "Together these used 77 vCPU-minutes."]}}